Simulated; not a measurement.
{"formula": "Ca3Fe2Si3O12", "space_group": "Ia-3d", "property": "the elastic constants, and the bulk, shear and Young's moduli, in a hybrid", "method": {"name": "small strains in a hybrid, starting from the crystal as relaxed in HSEsol", "program": "dft", "run_in": "HSEsol", "as_run": ["The DFT code strained the relaxed crystal in HSEsol. Its stresses aren't corrected for its coarse k-mesh, since r²SCAN may not hold this insulator's state."], "in_general": "The crystal is strained slightly along each independent direction, in the hybrid that relaxed it and its own magnetic order. Each cell's atoms are relaxed on a coarse k-mesh, and r²SCAN's change of stress on a fine one corrects for that, except in a magnetic or correlated insulator, or where a strain nearly closes r²SCAN's gap. The moduli are Hill's means at 0 K. The DFT code relaxes the crystal and each strained cell's atoms, and gives the stresses. Our own scripts combine them and fit the constants."}, "caution": "Some of these results are doubtful; see the notes after them.", "structure": {"cell": {"a": 11.969}, "sites": [["Ca", "24c", 0.125, 0, 0.25], ["Fe", "16a", 0, 0, 0], ["Si", "24d", 0.375, 0, 0.25], ["O", "96h", 0.0391, 0.0489, 0.6553]], "relaxed_in": "HSEsol", "starting_structure": "a measured one from the Crystallography Open Database"}, "values": {"bulk_modulus_in_GPa": 162, "shear_modulus_in_GPa": 91, "Young's_modulus_in_GPa": 230}, "notes_on_the_results": {"notes": ["The DFT code strained the relaxed crystal in HSEsol. Its stresses aren't corrected for its coarse k-mesh, since r²SCAN may not hold this insulator's state.", "Elastic constants in GPa (atoms relaxed under strains of about 1%, averaged over magnetic domains): C₁₁ = 297, C₁₂ = 94.4, C₄₄ = 85.1.", "A polycrystal, by Hill's mean: bulk modulus 162 GPa, shear modulus 91.2 GPa, Young's modulus 230 GPa, Poisson's ratio 0.26."]}, "run_times": {"this_calculation": ["HSEsol relaxation in a fixed cell for the elastic constants, 5 runs (80 atoms, 4 k-points, spin-polarised): from 12 min (3 steps) to 38 min (9 steps) on 32 vCPUs, summing to 2.1 h."]}}